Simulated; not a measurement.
{"material": "amorphous SiO₂/largely crystalline HfO₂ with an oxide layer of 50% Nb and 50% Sn", "family": "dipole layers between amorphous silica and largely crystalline hafnia", "design": {"dopant": "Sn", "codopant": "Nb", "share": 50}, "added_cations_1e14_per_cm2": {"Nb": 3.63, "Sn": 3.63}, "method": "Learned potentials made this structure. NEP89 quenched the two films, and PET-MAD relaxed them, and then, with every mass set to 25 u, melted the middle of the stack at 5000 K, held it at 3200 K for 4.5 ps, cooled it to 1400 K in 9 ps and then to 100 K, and relaxed it. r²SCAN at 500 eV (PAW, Γ point, dipole correction) then relaxed it for up to 12 steps, towards 0.12 eV/Å. Atoms tagged 0 stayed where the potentials put them, and those tagged 2 moved as one body. The undoped stacks' and crystalline oxides' values were calculated beforehand in the DFT code, with the same PAW files. A threshold shift is the vacuum step of a blank, which is the same stack with a layer of HfO₂, less this stack's.", "check_against_measurements": "This method missed its check: for six elements, differences between mean shifts were 0.32 V off, where 0.25 was allowed and predicting no change gives 0.44. That supports a large change's direction, and not its size. The other quantities are unchecked. No measured shift was compared for Nb. No measured shift was compared for Sn.", "limits": "There is no silicon channel, gate metal or fixed charge, and the layer was put at the interface by hand. The potentials have no explicit long-range electrostatics. PET-MAD's energies favour large dipoles more than r²SCAN's do, so it probably exaggerates differences between layers. The slab's free faces can set its gap. The melt's height is fixed by an assumed volume for each oxide, which the added thickness mostly repeats.", "note": "This is one small glass. Its step scatters from glass to glass by 0.6 to 1.2 V, depending on the layer, so only the mean of many is a prediction. A state's shares are as the DFT code divides it among the atoms, and another division would give other shares.", "zero_of_the_shifts": "The blank only adds HfO₂ to HfO₂, which should shift nothing, yet its vacuum step lies 0.26 ± 0.05 V from that of the stack with no layer, for an unknown cause. So the zero of these shifts is unsure by about that much, and those from the blank were mostly more negative than the measured ones. This layer's mean shift is negative from the blank and positive from the stack with no layer, so the calculation doesn't show which way it moves a threshold.", "threshold_shift_of_all_cells_V": {"mean": -0.095, "standard_error": 0.073, "cells": 119, "mean_from_the_stack_with_no_layer": 0.182}, "r2SCAN": {"vacuum_step_hafnia_less_silica_eV": -1.309, "slab_gap_eV": 2.187, "highest_filled_state_shares": {"Si": 0.0, "O": 0.71, "Hf": 0.03, "Sn": 0.24, "Nb": 0.01}, "lowest_empty_state_shares": {"Si": 0.0, "O": 0.51, "Hf": 0.05, "Sn": 0.34, "Nb": 0.1}, "threshold_shift_V": -0.469, "largest_force_left_eV_per_angstrom": 1.247, "dopants": {"Nb": {"effective_coordination_number": 5.19, "oxygen_bond_angstrom": 1.951, "share_of_its_oxygens_on_Si": 0.11, "share_of_its_oxygens_on_Hf": 0.61}, "Sn": {"effective_coordination_number": 4.23, "oxygen_bond_angstrom": 2.038, "share_of_its_oxygens_on_Si": 0.31, "share_of_its_oxygens_on_Hf": 0.5}}, "Si_O_Si_bridges": 43, "oxygens_on_one_Si": 10, "O_O_bonds": 1}, "structure_from_the_learned_potentials": {"cell_angstrom": [10.5, 10.5, 30.0], "elements": "Si O O Si O O O O O O O O O O Si O O O O Si O Si O Si O O O Si O O Si O Si Si O O O O O Si O O Si Si Si Si Si O O O O O O Si Si O O O Si Si Si Si O O O O O O Si Si O O O O O Hf O O Hf Hf O O O Hf Hf O Hf O Hf O O Hf O O O O O O O O O O Hf Hf O Hf O Hf Hf Hf O O Hf O O O O O O O O Hf O O O O O O Hf O O Hf O Hf Hf O Hf O Hf Hf Hf O O O Sn O O O O O O O O Sn Nb O Nb O Sn Nb Sn O O O O O O O O Nb", "tags": "01100000110010110111111101010010011001101110101111100110110000110000011012222112121222122211122222122121112111112111221112112121122211112221212211111111111111111111111111", "positions_angstrom": [[5.218, 5.362, 8.212], [1.392, 5.999, 11.45], [8.246, 3.73, 9.63], [4.324, 3.213, 6.323], [1.137, 1.319, 6.139], [6.629, 0.207, 6.341], [0.399, 10.289, 8.293], [4.559, 6.758, 7.653], [2.838, 4.328, 10.082], [1.627, 1.648, 13.475], [2.836, 3.386, 5.681], [2.194, 7.564, 6.869], [0.656, 8.16, 10.285], [7.838, 1.337, 8.459], [1.682, 3.268, 9.611], [9.461, 6.098, 10.311], [4.456, 1.588, 6.452], [9.057, 9.512, 9.844], [6.644, 7.006, 11.802], [9.075, 3.245, 13.468], [5.703, 5.647, 9.707], [4.619, 9.603, 9.609], [4.328, 10.365, 10.992], [6.026, 2.839, 12.717], [0.028, 6.51, 5.721], [10.428, 0.299, 11.841], [10.154, 7.907, 7.874], [0.099, 6.902, 11.201], [5.563, 3.87, 5.447], [4.366, 4.037, 7.746], [0.765, 1.704, 12.109], [4.326, 9.26, 6.5], [7.028, 4.199, 6.149], [9.448, 4.795, 9.336], [10.005, 7.364, 12.62], [3.38, 8.829, 8.865], [7.637, 2.713, 6.357], [5.587, 8.34, 9.96], [5.568, 1.29, 12.895], [1.472, 2.885, 6.418], [3.969, 6.532, 11.279], [8.111, 9.432, 12.193], [7.056, 8.308, 12.709], [0.607, 7.782, 6.551], [2.845, 5.339, 11.377], [0.201, 0.11, 6.672], [8.981, 10.376, 11.216], [5.989, 2.39, 10.103], [10.175, 2.887, 12.329], [7.608, 3.02, 12.833], [5.709, 9.15, 12.948], [1.792, 2.91, 8.009], [9.182, 0.542, 6.36], [5.452, 6.891, 10.707], [7.624, 2.243, 9.788], [9.522, 5.233, 7.77], [5.626, 3.335, 11.171], [1.605, 2.057, 10.72], [10.381, 8.952, 9.106], [7.81, 1.194, 6.857], [5.103, 0.162, 6.893], [3.623, 8.076, 7.44], [0.271, 3.996, 9.699], [8.232, 1.277, 10.926], [5.194, 0.178, 8.501], [0.514, 9.245, 5.836], [6.644, 5.122, 7.444], [0.252, 3.848, 5.944], [9.777, 5.136, 6.183], [4.775, 10.412, 12.568], [3.04, 4.49, 12.736], [8.309, 4.967, 5.461], [8.995, 7.413, 18.689], [5.404, 8.534, 22.728], [5.405, 5.815, 22.544], [1.907, 7.07, 24.125], [1.906, 5.816, 22.544], [5.56, 9.715, 18.885], [9.106, 6.192, 20.498], [5.402, 1.814, 24.117], [7.109, 9.813, 20.877], [3.652, 0.521, 24.482], [3.583, 9.731, 20.916], [7.153, 9.652, 23.014], [0.154, 4.407, 23.031], [1.901, 3.289, 22.735], [1.852, 8.738, 20.13], [7.15, 2.961, 24.551], [8.901, 1.814, 24.12], [8.903, 3.292, 22.738], [9.261, 4.78, 13.874], [1.625, 3.641, 17.346], [0.081, 4.73, 20.964], [7.153, 8.216, 24.548], [1.897, 0.566, 22.53], [8.908, 5.82, 22.55], [8.9, 0.567, 22.531], [1.906, 8.536, 22.727], [0.264, 9.732, 20.951], [0.151, 2.961, 24.553], [5.402, 0.563, 22.53], [7.206, 3.726, 17.163], [3.653, 4.404, 23.024], [1.933, 1.699, 20.597], [1.267, 5.588, 18.142], [5.269, 6.018, 20.327], [3.655, 8.218, 24.546], [1.891, 5.458, 20.242], [8.906, 0.843, 20.434], [0.905, 10.449, 17.445], [7.032, 4.683, 20.926], [0.568, 7.093, 20.414], [5.404, 7.068, 24.126], [4.255, 0.385, 16.183], [1.881, 0.383, 19.128], [8.765, 9.884, 19.03], [7.15, 0.52, 24.486], [3.657, 5.773, 24.499], [7.08, 1.868, 20.721], [7.22, 7.257, 20.556], [9.651, 0.57, 16.822], [3.654, 9.652, 23.01], [10.483, 1.95, 20.782], [3.903, 1.955, 20.732], [7.155, 5.773, 24.504], [9.201, 2.301, 14.757], [8.905, 8.539, 22.736], [2.761, 4.284, 15.827], [9.813, 5.997, 17.519], [5.404, 3.288, 22.732], [0.162, 5.774, 24.507], [1.9, 1.814, 24.118], [8.678, 2.143, 18.74], [5.306, 0.647, 20.442], [7.127, 3.367, 19.34], [0.088, 6.96, 15.791], [0.155, 9.654, 23.012], [0.149, 0.519, 24.487], [8.907, 7.071, 24.132], [8.741, 2.466, 16.708], [7.153, 4.406, 23.029], [1.793, 1.688, 16.556], [3.651, 2.962, 24.548], [0.158, 8.217, 24.546], [2.61, 0.694, 14.914], [1.98, 3.373, 19.284], [7.061, 9.309, 17.036], [8.653, 4.96, 18.938], [1.32, 8.591, 18.14], [8.149, 6.101, 16.271], [6.109, 7.061, 18.338], [5.712, 1.732, 18.538], [3.738, 4.764, 20.94], [9.244, 6.635, 14.327], [3.834, 4.967, 14.438], [3.282, 7.051, 19.994], [5.777, 0.352, 17.241], [7.088, 1.204, 16.129], [8.339, 10.019, 15.478], [7.35, 8.666, 19.166], [2.211, 7.589, 16.311], [1.625, 9.646, 15.726], [10.207, 3.923, 16.885], [5.327, 3.811, 13.775], [7.597, 7.691, 14.106], [3.496, 10.225, 13.488], [5.56, 4.692, 18.801], [5.247, 5.54, 15.882], [3.43, 6.677, 14.285], [6.482, 5.584, 17.165]]}, "structure_after_r2SCAN": {"cell_angstrom": [10.5, 10.5, 30.0], "elements": "Si O O Si O O O O O O O O O O Si O O O O Si O Si O Si O O O Si O O Si O Si Si O O O O O Si O O Si Si Si Si Si O O O O O O Si Si O O O Si Si Si Si O O O O O O Si Si O O O O O Hf O O Hf Hf O O O Hf Hf O Hf O Hf O O Hf O O O O O O O O O O Hf Hf O Hf O Hf Hf Hf O O Hf O O O O O O O O Hf O O O O O O Hf O O Hf O Hf Hf O Hf O Hf Hf Hf O O O Sn O O O O O O O O Sn Nb O Nb O Sn Nb Sn O O O O O O O O Nb", "tags": "01100000110010110111111101010010011001101110101111100110110000110000011012222112121222122211122222122121112111112111221112112121122211112221212211111111111111111111111111", "positions_angstrom": [[5.218, 5.362, 8.212], [1.352, 6.018, 11.41], [8.252, 3.726, 9.646], [4.324, 3.213, 6.323], [1.137, 1.319, 6.139], [6.629, 0.207, 6.341], [0.399, 10.289, 8.293], [4.559, 6.758, 7.653], [2.844, 4.31, 10.15], [1.564, 1.617, 13.404], [2.836, 3.386, 5.681], [2.194, 7.564, 6.869], [0.657, 8.186, 10.29], [7.838, 1.337, 8.459], [1.681, 3.271, 9.603], [9.425, 6.116, 10.283], [4.456, 1.588, 6.452], [9.019, 9.483, 9.804], [6.624, 6.954, 11.771], [9.064, 3.224, 13.335], [5.675, 5.62, 9.716], [4.633, 9.593, 9.576], [4.326, 10.345, 10.951], [5.994, 2.739, 12.676], [0.028, 6.51, 5.721], [10.379, 0.26, 11.772], [10.154, 7.907, 7.874], [0.064, 6.92, 11.154], [5.563, 3.87, 5.447], [4.366, 4.037, 7.746], [0.721, 1.659, 12.018], [4.326, 9.26, 6.5], [7.028, 4.199, 6.149], [9.447, 4.792, 9.327], [9.962, 7.386, 12.572], [3.38, 8.829, 8.865], [7.637, 2.713, 6.357], [5.631, 8.345, 9.916], [5.631, 1.174, 12.859], [1.472, 2.885, 6.418], [3.933, 6.632, 11.208], [8.026, 9.415, 12.126], [7.002, 8.278, 12.649], [0.607, 7.782, 6.551], [2.826, 5.432, 11.338], [0.201, 0.11, 6.672], [8.919, 10.357, 11.162], [5.959, 2.396, 10.081], [10.135, 2.854, 12.19], [7.547, 3.072, 12.804], [5.625, 9.05, 12.921], [1.792, 2.91, 8.009], [9.182, 0.542, 6.36], [5.447, 6.904, 10.655], [7.604, 2.248, 9.773], [9.522, 5.233, 7.77], [5.559, 3.282, 11.159], [1.595, 2.021, 10.665], [10.381, 8.952, 9.106], [7.81, 1.194, 6.857], [5.103, 0.162, 6.893], [3.623, 8.076, 7.44], [0.293, 4.037, 9.703], [8.165, 1.263, 10.926], [5.194, 0.178, 8.501], [0.514, 9.245, 5.836], [6.644, 5.122, 7.444], [0.252, 3.848, 5.944], [9.777, 5.136, 6.183], [4.761, 10.349, 12.507], [3.048, 4.804, 12.827], [8.309, 4.967, 5.461], [9.024, 7.382, 18.465], [5.378, 8.507, 22.502], [5.379, 5.788, 22.317], [1.881, 7.042, 23.899], [1.88, 5.789, 22.317], [5.542, 9.746, 18.663], [9.073, 6.182, 20.297], [5.376, 1.787, 23.891], [7.117, 9.804, 20.611], [3.626, 0.494, 24.255], [3.552, 9.729, 20.692], [7.127, 9.625, 22.788], [0.128, 4.38, 22.805], [1.875, 3.262, 22.509], [1.887, 8.693, 19.968], [7.125, 2.934, 24.325], [8.875, 1.787, 23.893], [8.878, 3.265, 22.512], [9.314, 4.755, 13.733], [1.611, 3.524, 17.172], [0.054, 4.722, 20.705], [7.127, 8.189, 24.321], [1.871, 0.538, 22.304], [8.882, 5.793, 22.324], [8.875, 0.54, 22.304], [1.88, 8.509, 22.501], [0.316, 9.692, 20.735], [0.126, 2.934, 24.326], [5.376, 0.536, 22.303], [7.142, 3.738, 16.942], [3.628, 4.377, 22.798], [1.874, 1.557, 20.42], [1.458, 5.672, 17.597], [5.234, 6.02, 20.183], [3.63, 8.19, 24.32], [1.894, 5.409, 20.055], [8.842, 0.856, 20.213], [0.763, 10.366, 17.293], [6.972, 4.663, 20.699], [0.584, 7.036, 20.099], [5.379, 7.041, 23.9], [4.165, 0.364, 16.011], [1.812, 0.252, 18.906], [8.883, 9.855, 18.827], [7.125, 0.492, 24.26], [3.631, 5.746, 24.272], [7.005, 1.868, 20.507], [7.182, 7.247, 20.279], [9.573, 0.559, 16.6], [3.629, 9.625, 22.784], [10.447, 1.919, 20.507], [3.825, 1.939, 20.446], [7.129, 5.746, 24.278], [9.216, 2.277, 14.612], [8.879, 8.512, 22.51], [3.05, 3.844, 15.756], [9.773, 5.893, 17.368], [5.378, 3.261, 22.506], [0.136, 5.746, 24.281], [1.875, 1.787, 23.892], [8.574, 2.127, 18.536], [5.258, 0.662, 20.227], [7.025, 3.358, 19.125], [-0.009, 6.979, 15.64], [0.13, 9.627, 22.786], [0.123, 0.492, 24.261], [8.881, 7.044, 23.906], [8.66, 2.452, 16.527], [7.128, 4.379, 22.803], [1.662, 1.538, 16.447], [3.626, 2.935, 24.321], [0.133, 8.19, 24.32], [2.491, 0.576, 14.807], [1.884, 3.382, 19.086], [7.089, 9.399, 16.858], [8.588, 4.94, 18.735], [1.448, 8.446, 17.877], [8.22, 6.02, 16.073], [6.214, 7.154, 17.97], [5.64, 1.771, 18.296], [3.726, 4.727, 20.712], [9.153, 6.591, 14.181], [3.909, 4.853, 14.514], [3.312, 7.022, 19.797], [5.718, 0.376, 17.029], [7.011, 1.236, 15.894], [8.291, 10.081, 15.224], [7.38, 8.705, 18.921], [1.886, 7.501, 16.205], [1.539, 9.47, 15.587], [10.194, 3.856, 16.788], [5.183, 3.602, 13.785], [7.534, 7.676, 14.058], [3.451, 10.217, 13.382], [5.534, 4.798, 18.544], [5.375, 5.732, 15.516], [3.008, 6.612, 14.911], [6.502, 5.622, 16.963]]}, "run_times": ["melt and quench of 2 cells with the learned potential PET-MAD, 64 runs (170 atoms): 2,131 to 8,545 s each on 4 vCPUs (AMD EPYC, Intel Xeon).", "r²SCAN relaxation, 128 runs (170 atoms): 104 to 881 s each on 16 vCPUs (AMD EPYC, Intel Xeon).", "HSE06 single point, 3 runs (170 atoms): 659 to 1,040 s each on 16 vCPUs (AMD EPYC, Intel Xeon)."]}